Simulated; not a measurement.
{"formula": "Cu6SnWS8", "space_group": "F-43m", "property": "point defect", "of": {"defect": "Sb on Sn's site"}, "method": {"name": "r²SCAN supercell at one k-point, searched from several starting structures in PBEsol, corrected for its size, and set against HSE06's band edges", "program": "VASP 6.6.1, with our DFT code for the band edges and the permittivity, and pydefect 0.10.1 for the correction", "known_error": "Twenty donors' levels were 0.15 eV from measured ones on average, but the seven deeper than 0.1 eV were 0.4 off and the worst 1.4; formation energies were 0.5 eV off for Schottky and Frenkel pairs, nearly all in halides, and a like calculation of neutral oxygen vacancies was 0.8 eV off."}, "notes": ["Charges from +1 to −1 were calculated, in a supercell of 64 atoms whose images lie 10.8 Å apart. There, at one mean-value k-point, away from Γ, VASP relaxed eight defect structures with PBEsol, and then, with r²SCAN, the best at each charge that the defect held. A relaxation stops, often at its first step in the second functional, once it is predicted to gain under 4 meV more in the first or 8 meV in the second, and that gain is counted. One that runs out of steps may have up to 50 meV left. The size correction (after Kumagai and Oba) uses a static permittivity of 8.4.", "Only the nearest neighbours are listed, so longer bonds may be left out.", "The remaining notes are on the crystal's structure and ground state.", "r²SCAN puts Cu's and Ag's filled d levels too high, so such a compound's gap is typically 0.6 to 1.1 eV too narrow, and can close."], "caution": "Some of these results are doubtful; see the notes after them.", "structure": {"cell": {"a": 10.808}, "sites": [["Cu", "24f", 0.2515, 0, 0], ["Sn", "4c", 0.25, 0.25, 0.25], ["W", "4a", 0, 0, 0], ["S", "16e", 0.3803, 0.3803, 0.3803], ["S", "16e", 0.8795, 0.8795, 0.8795]], "relaxed_in": "r²SCAN", "starting_structure": "a calculated one from the Materials Cloud three-dimensional crystals database, as copied in the data set Massive Atomic Diversity"}, "values": {"host_band_gap_eV": 1.6, "stable_charges": [1, 0, -1], "transition_levels": [{"charges": "+1/0", "above_valence_band_eV": 0.98, "below_conduction_band_eV": 0.62}, {"charges": "0/-1", "above_valence_band_eV": 1.42, "below_conduction_band_eV": 0.19}], "formation_energy_with_fermi_level_at_valence_band_top_eV": {"+1": -0.63, "0": 0.36, "-1": 1.77}, "formation_energy_with_fermi_level_in_mid_gap_eV": 0.18, "growth_for_these_energies": {"favours_the_defect": "most", "chemical_potentials_from_elements_at_0_K_eV": {"Sb": -0.61, "Sn": -1.72}, "in_equilibrium_with": ["solid Cu₃S₂ (structure by analogy)", "solid WS₂ from the Materials Project", "solid CuS from the Materials Project", "solid Cu₉Sb₄S₁₂ (structure by analogy)"]}, "unpaired_electrons": {"+1": 0, "0": 1, "-1": 0}, "capture_of_a_carrier": {"charge_before": 0, "captures": "hole", "zero_phonon_line_eV": 0.98, "relaxation_energy_eV": 0.24, "mean_phonon_energy_meV": 30, "huang_rhys_factor": 7.9, "classical_barrier_to_nonradiative_capture_eV": 0.59, "emission_peak_if_radiative_eV": 0.75, "emission_width_at_300_K_eV": 0.27}}, "ground_state": {"method": "r²SCAN", "program": "our DFT code", "energy_above_hull_meV_per_atom": 0, "magnetic_order": "none"}, "notes_on_the_results": {"notes": ["Aligned by the mean electrostatic potential, HSE06's valence-band top lies 0.66 eV below r²SCAN's, and its conduction-band bottom 0.14 eV above r²SCAN's, whose gap is 0.80 eV with the supercell's settings. These values leave out spin–orbit coupling, which narrows the ground state's gap by 0.03 eV. Unless it is said below, a deep level stays put while those edges move, so its depth changes by that edge's shift.", "At a charge of +1, it has 4 S at 2.44 Å, where Sn had 4 S at 2.44 Å. At a charge of 0, with one unpaired electron and 68% of the atoms' spin on four S and one Sb, it has 4 S at 2.55 Å, where Sn had 4 S at 2.44 Å. At a charge of −1, it has 4 S at 2.60 to 2.64 Å, where Sn had 4 S at 2.44 Å, and lies 0.3 Å off the site.", "At a charge of 0 the defect can capture a hole from the valence-band top, which frees 0.98 eV. The atoms then move, by 1.7 amu^½ Å in mass-weighted distance, and give 0.24 eV to phonons, so the emission peaks at 0.75 eV. By the forces that set off that motion, the phonons' mean energy is 30 meV, and so the Huang–Rhys factor is 7.9. That makes the band 0.20 eV wide at half its height in the cold, and 0.27 eV at 300 K. The two states' parabolas cross 0.59 eV up, which is the classical barrier to capture without light. Any error in HSE06's gap passes into these energies. Stiff modes rule the phonons' mean energy, so the Huang–Rhys factor is a lower bound. In our tests in GaN, this method's emission peaks were 0.15 to 0.9 eV too low.", "Not every starting structure settled in the search for a distortion that traps an electron at a charge of +1, so a lower state at a charge of 0 may have been missed.", "With the Fermi level less than 0.63 eV above the valence-band top its energy is below zero, so it would form until it had pushed the Fermi level back.", "The remaining notes are on the crystal's structure and ground state.", "Learned potentials relaxed some other structures of this formula and put them higher, and DFT didn't calculate them, so one may still be lower."]}, "run_times": {"this_property": ["Our DFT code, r²SCAN single point (16 atoms, 3×3×3 k-mesh): 11 s on 4 vCPUs (AMD EPYC).", "Our DFT code, HSE06 single point (16 atoms, 4×4×4 k-mesh): 38 s on 16 vCPUs (AMD EPYC).", "Our DFT code, r²SCAN single point with band energies (16 atoms, 4×4×4 k-mesh, bands at 4 k-points): 13 s on 4 vCPUs (AMD EPYC).", "Our DFT code, r²SCAN DFPT Γ-point phonons, permittivity and Born charges with their ground state (16 atoms, 5×5×5 k-mesh, further k-points of its own for the field's response): 98 s on 16 vCPUs (AMD EPYC).", "pydefect, finite-size charge corrections, 9 runs: 2 to 3 s each on 4 vCPUs (AMD EPYC), summing to 19 s.", "Its runs, timed or not, include those on the perfect crystal, and any on an element, but not those behind its hull of competing phases."]}}